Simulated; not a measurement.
{"formula": "Y6P5Br", "space_group": "C2/m", "property": "orbital make-up of the electronic states", "method": {"name": "r²SCAN, with Löwdin's projections of the states", "program": "our DFT code", "known_error": "In our tests on 61 crystals, our DFT code and VASP agreed within 0.05 eV on a centre and 1 point on a share nine times in ten, but another choice of orbitals often changes a share by 10 to 60% of itself, and typically moves a centre by 0.1 eV, or by 0.3 for an early metal's d and 0.7 for a metal's p."}, "notes": ["Our DFT code projects the states on free atoms' orbitals, made orthogonal by Löwdin's method, and our own script averages over energy, so counts and shares are approximate.", "A shell's centre is the mean energy of the middle 80% of its filled states, over all its element's atoms, and its marks are the means around their 10% and 90% points. Its count includes its share of the bonds, so a formally empty shell has one too.", "Energies are from the Fermi level, and states are counted down to −17 eV. A shell may have gaps between its marks, so its centre is a mean and needn't be a level. Weight in a distant band can pull a mark far out, and the centre too.", "Densities of states are of both spins, and are converged to about 5%, except beside narrow peaks and in dips. Those at the Fermi level are averaged over about 0.1 eV, so beside a steep edge they take in its tail.", "The rest of the states lies in shells that aren't named, such as most elements' outer s, or in no orbital, as between the atoms. Most metals' empty p shells aren't projected on, so their neighbours' counts and shares take in part of that weight.", "The d shell of Y is wide enough to take in part of the neighbours' states, so its weight in the filled states and at the Fermi level can be too high.", "These states are calculated without spin–orbit coupling, which would split Br 4p."], "structure": {"cell": {"a": 7, "b": 12.091, "c": 6.979, "beta": 109.51}, "sites": [["Y", "4i", 0.2333, 0, 0.761], ["Y", "8j", 0.2352, 0.1773, 0.2388], ["P", "2a", 0, 0, 0], ["P", "4g", 0, 0.3393, 0], ["P", "4h", 0, 0.1676, 0.5], ["Br", "2d", 0, 0.5, 0.5]], "relaxed_in": "r²SCAN", "starting_structure": "a calculated one from the Alexandria database"}, "values": {"filled_shells": {"Y 4d": {"electrons_per_atom": 2.0, "centre_eV": -3.59, "lower_mark_eV": null, "upper_mark_eV": -0.9}, "P 3p": {"electrons_per_atom": 4.0, "centre_eV": -3.18, "lower_mark_eV": -4.4, "upper_mark_eV": -2.3}, "Br 4p": {"electrons_per_atom": 5.3, "centre_eV": -6.85, "lower_mark_eV": -7.0, "upper_mark_eV": -5.6}}, "states_at_the_fermi_level_per_eV_per_atom": 0.27, "mean_states_per_eV_per_atom_in_ranges_from_the_fermi_level": {"−1.5 to 0 eV": 0.11, "−0.3 to 0 eV": 0.23, "0 to 0.3 eV": 0.31, "0 to 1.5 eV": 0.43}, "shares_at_the_fermi_level_percent": {"Y 4d": 83, "P 3p": 10, "Br 4p": 1, "the rest": 6}, "states_at_the_fermi_level_per_eV_per_atom_of_its_element": {"Y 4d": 0.45, "P 3p": 0.065, "Br 4p": 0.047}}, "ground_state": {"method": "r²SCAN", "program": "our DFT code", "energy_above_hull_meV_per_atom": 0, "magnetic_order": "none"}, "notes_on_the_results": {"notes": ["Part of Y 4d lies far down, among the s bands, which pull its lower mark down to −9.4 eV, so that isn't given as a value.", "Within 1.5 eV of the Fermi level the density of states, per eV and atom and averaged over about 0.1 eV, is highest (0.64) at +1.30 eV. Unaveraged, it is under 0.002, as in a gap or a very light band, from about −1.48 to −1.28 eV."]}, "run_times": {"this_property": ["Our DFT code, r²SCAN single point with density of states (12 atoms, 6×6×6 k-mesh, 1,440-point k-mesh for the density of states): 43 s on 16 vCPUs (Intel Xeon)."]}}